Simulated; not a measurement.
{"formula": "Ca3La2YTe6", "space_group": "C2/m", "property": "orbital make-up of the electronic states", "method": {"name": "r²SCAN+rVV10, with Löwdin's projections of the states", "program": "our DFT code", "known_error": "In our tests on 61 crystals, our DFT code and VASP agreed within 0.05 eV on a centre and 1 point on a share nine times in ten, but another choice of orbitals often changes a share by 10 to 60% of itself, and typically moves a centre by 0.1 eV, or by 0.3 for an early metal's d and 0.7 for a metal's p."}, "notes": ["Our DFT code projects the states on free atoms' orbitals, made orthogonal by Löwdin's method, and our own script averages over energy, so counts and shares are approximate.", "A shell's centre is the mean energy of the middle 80% of its filled states, over all its element's atoms, and its marks are the means around their 10% and 90% points. Its count includes its share of the bonds, so a formally empty shell has one too.", "Energies are from the Fermi level, and states are counted down to −12 eV, or −17 for La 5d, Y 4d, Te 5s and Te 5p. A shell may have gaps between its marks, so its centre is a mean and needn't be a level. Weight in a distant band can pull a mark far out, and the centre too.", "Densities of states are of both spins, and are converged to about 5%, except beside narrow peaks and in dips. Those at the Fermi level are averaged over about 0.1 eV, so beside a steep edge they take in its tail.", "The rest of the states lies in shells that aren't named, such as most elements' outer s, or in no orbital, as between the atoms. Most metals' empty p shells aren't projected on, so their neighbours' counts and shares take in part of that weight.", "The empty d shell of Ca is projected on for the shares, and not for the counts.", "The d shells of Ca, La and Y are wide enough to take in part of the neighbours' states, so their weight in the filled states and at the Fermi level can be too high.", "The f shell of La is empty in the free atom, so its count is mixed in from other states, and its weight in the filled states and at the Fermi level depends much on the projection.", "These states are calculated without spin–orbit coupling, which would split Te 5p."], "values": {"filled_shells": {"La 5d": {"electrons_per_atom": 2.3, "centre_eV": null, "lower_mark_eV": null, "upper_mark_eV": -0.2}, "La 4f": {"electrons_per_atom": 0.2, "centre_eV": -2.51, "lower_mark_eV": -4.3, "upper_mark_eV": -0.1}, "Y 4d": {"electrons_per_atom": 2.0, "centre_eV": null, "lower_mark_eV": null, "upper_mark_eV": -0.2}, "Te 5s": {"electrons_per_atom": 1.7, "centre_eV": -12.34, "lower_mark_eV": -12.6, "upper_mark_eV": -12.1}, "Te 5p": {"electrons_per_atom": 4.9, "centre_eV": -3.98, "lower_mark_eV": -5.1, "upper_mark_eV": -3.1}}, "states_at_the_fermi_level_per_eV_per_atom": 0.43, "mean_states_per_eV_per_atom_in_ranges_from_the_fermi_level": {"−1.5 to 0 eV": 0.17, "−0.3 to 0 eV": 0.41, "0 to 0.3 eV": 0.44, "0 to 1.5 eV": 1.71}, "shares_at_the_fermi_level_percent": {"La 5d": 47, "Y 4d": 18, "Ca 3d": 15, "Te 5p": 7, "La 4f": 6, "the rest": 7}, "states_at_the_fermi_level_per_eV_per_atom_of_its_element": {"Ca 3d": 0.26, "La 5d": 1.22, "La 4f": 0.15, "Y 4d": 0.92, "Te 5s": 0.003, "Te 5p": 0.064}}, "structure": {"cell": {"a": 19.628, "b": 4.451, "c": 9.026, "beta": 104.3}, "sites": [["Ca", "2a", 0, 0, 0], ["Ca", "4i", 0.3311, 0, 0.6652], ["La", "4i", 0.3313, 0, 0.1615], ["Y", "2c", 0, 0, 0.5], ["Te", "4i", 0.1624, 0, 0.0921], ["Te", "4i", 0.1639, 0, 0.5753], ["Te", "4i", 0.4975, 0, 0.7426]], "relaxed_in": "r²SCAN+rVV10", "starting_structure": "a calculated one from the Alexandria database"}, "ground_state": {"method": "r²SCAN+rVV10", "program": "our DFT code", "energy_above_hull_meV_per_atom": 41, "magnetic_order": "none"}, "notes_on_the_results": {"notes": ["Part of La 5d lies far down, among the s bands, which pull its lower mark down to −8.8 eV, and can pull its centre too, which comes out at −3.04 eV, so neither is given as a value.", "Part of Y 4d lies far down, among the s bands, which pull its lower mark down to −9.2 eV, and can pull its centre too, which comes out at −3.48 eV, so neither is given as a value.", "Within 1.5 eV of the Fermi level the density of states, per eV and atom and averaged over about 0.1 eV, is highest (5.45) at +1.35 eV. Unaveraged, it is under 0.002, as in a gap or a very light band, from about −2.32 to −1.07 eV."]}, "run_times": {"this_property": ["Our DFT code, r²SCAN+rVV10 single point with density of states, 2 runs (12 atoms, 256 k-points, 1,800-point k-mesh for the density of states): 83 s to 1.8 min each on 16 vCPUs (AMD EPYC).", "Of these, the runs added for the analysis of the shells (methods run: r²SCAN+rVV10) used 29 vCPU-minutes.", "Of these, the runs added for the analysis of the Fermi level (methods run: r²SCAN+rVV10) used 22 vCPU-minutes.", "A calculation may also rest on runs that weren't added for it."]}}